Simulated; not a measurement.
{"formula": "Ti3Ir2Pt", "space_group": "P4/mmm", "property": "plasma frequency and Fermi velocity", "method": {"name": "r²SCAN", "program": "The DFT code and BoltzTraP2 26.3.1", "known_error": "In our tests on 28 metals, its plasma frequencies missed the measured ones by 13% in the median and were mostly too high, most of all in the magnets Fe and FeSn, at 1.7 and 2.6 times the measured."}, "notes": ["BoltzTraP2 interpolated the bands from 306 irreducible k-points. The sums over the Fermi surface are at 300 K, without spin–orbit coupling. The plasma frequency is Drude's, unscreened. All electrons are taken to have one mean free path λ, which isn't calculated. Correlations that make electrons heavier are left out.", "These are the figures of the magnetic order that is given, and can change much with that order.", "The remaining notes are on the crystal's structure and ground state.", "r²SCAN can give a metal moments that are too large, or that the real one lacks, and can choose the wrong order."], "caution": "The crystal's structure or ground state is in some doubt; see the notes after the results.", "structure": {"cell": {"a": 2.893, "c": 10.818}, "sites": [["Ti", "1a", 0, 0, 0], ["Ti", "2g", 0, 0, 0.3235], ["Ir", "2h", 0.5, 0.5, 0.1577], ["Pt", "1d", 0.5, 0.5, 0.5]], "relaxed_in": "r²SCAN", "starting_structure": "a calculated one from the Alexandria database"}, "values": {"plasma_frequency_eV": 4.58, "rms_fermi_velocity_1e5_m_per_s": 4.12, "resistivity_times_mean_free_path_1e-16_ohm_m2": 10.6, "lowest_plasma_frequency_eV": 3.74, "highest_plasma_frequency_eV": 4.95, "resistivity_times_mean_free_path_along_best_axis_1e-16_ohm_m2": 8.82, "resistivity_times_mean_free_path_along_worst_axis_1e-16_ohm_m2": 17.4}, "ground_state": {"method": "r²SCAN", "program": "dft", "energy_above_hull_meV_per_atom": 24, "magnetic_order": "antiferromagnetic", "kind_of_order_is_decided_in_this_method": false}, "notes_on_the_results": {"notes": ["The plasma frequency is 4.95 eV in the ab plane and 3.74 along c, with a root mean square of 4.58. On their own k-mesh, these sums have 0.71 states per eV and atom at the Fermi level.", "The resistivity times λ is 8.82 × 10⁻¹⁶ Ω m² in the ab plane and 17.4 along c, with a harmonic mean of 10.6.", "The remaining notes are on the crystal's structure and ground state.", "The magnetic order is undecided, since the lowest states are too close to rank with confidence."]}, "run_times": {"this_property": ["r²SCAN single point with band energies, 5 runs (12 atoms, 576 k-points, spin-polarised): from 24 s (bands at 70 k-points) to 49 s (bands at 306 k-points) on 16 vCPUs (AMD EPYC), summing to 3.0 min.", "BoltzTraP2, band interpolation and Boltzmann transport, 3 runs (12 atoms, 30 bands): from 9 s (70 irreducible k-points) to 10 s (306 irreducible k-points) on 4 vCPUs (AMD EPYC), summing to 29 s.", "Together these used 49 vCPU-minutes."]}}